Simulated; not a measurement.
{"formula": "HfNi9Ga2", "space_group": "P4/mmm", "property": "relaxed structure and formation energy", "method": {"name": "r²SCAN", "program": "dft", "known_error": "On magnetic metals in our tests, it missed measured formation enthalpies by 0.08 eV per atom and volumes by 2% on average. Its competing phases and elements may have used any of our builds. Put on one zero, their energies agreed within 0.13 meV per atom in nine of ten, but about one magnetic run in fifty ended in another state."}, "notes": ["A learned potential took the relaxation's first steps, and DFT finished it. No distortion of lower symmetry was looked for, except any that an order of spins or orbitals brings, so the crystal may be unstable against one.", "The values with spin–orbit coupling rest on a further run, with no atom moved and the spins started along c. All the others leave it out.", "The hull is built from a list of measured and predicted phases of these elements, in the same method. Most of those were relaxed by a learned potential and then loosely by DFT, which in a few left the potential's cell as it was.", "In our tests the cohesive energies of 22 transition metals missed by 0.4 eV per atom on average, and a compound carries its elements' errors in proportion.", "The states at the Fermi level are averaged over about 0.1 eV.", "A label such as Ni1 counts that element's sites, in the structure's order.", "The formation energy is relative to hcp Hf, ferromagnetic fcc Ni and α-Ga.", "Our list of phases has no other structure of this formula, so none was compared.", "r²SCAN can give a metal moments that are too large, or that the real one lacks, and can choose the wrong order."], "caution": "Some of these results are doubtful; see the notes after them.", "structure": {"cell": {"a": 3.613, "c": 10.641}, "sites": [["Hf", "1a", 0, 0, 0], ["Ni", "1c", 0.5, 0.5, 0], ["Ni", "2e", 0, 0.5, 0.5], ["Ni", "2h", 0.5, 0.5, 0.3389], ["Ni", "4i", 0, 0.5, 0.1776], ["Ga", "2g", 0, 0, 0.3391]], "relaxed_in": "r²SCAN", "before_relaxation": {"source": "a calculated one, made by putting other elements into a structure from the Materials Project or the Crystallography Open Database and relaxing it with the learned potential PET-OMat", "space_group": "P4/mmm", "cell": {"a": 3.633, "c": 10.786}, "sites": [["Hf", "1a", 0, 0, 0], ["Ni", "1c", 0.5, 0.5, 0], ["Ni", "2e", 0, 0.5, 0.5], ["Ni", "2h", 0.5, 0.5, 0.3375], ["Ni", "4i", 0, 0.5, 0.1764], ["Ga", "2g", 0, 0, 0.3391]]}}, "values": {"formation_energy_eV_per_atom": -0.347, "energy_above_hull_meV_per_atom": 4, "cohesive_energy_eV_per_atom": 4.84, "band_gap_eV": 0.0, "states_at_fermi_level_per_eV_per_atom": 0.6, "unenhanced_sommerfeld_coefficient_mJ_per_K2_per_mol_of_atoms": 1.41, "density_g_per_cm3": 10.12, "volume_Å3_per_atom": 11.57, "magnetic_order": "ferromagnetic", "kind_of_order_is_decided_in_this_method": false, "net_moment_μB_per_formula_unit": 1.65, "formation_energy_with_spin_orbit_eV_per_atom": -0.349, "band_gap_with_spin_orbit_eV": 0.0, "states_at_fermi_level_with_spin_orbit_per_eV_per_atom": 0.59, "dimensions_of_bonding": 3, "is_polar": false, "nearest_neighbours_Å": {"Ni–Ga": 2.49, "Ni–Ni": 2.49, "Hf–Ni": 2.55}, "neighbours": {"Hf": "12 Ni (4 at 2.55 and 8 at 2.61 Å) [cuboctahedron]", "Ni1": "4 Hf at 2.55 Å and 8 Ni at 2.61 Å [cuboctahedron]", "Ni2": "4 Ga at 2.49 Å and 8 Ni (4 at 2.49 and 4 at 2.55 Å) [cuboctahedron]", "Ni3": "8 Ni at 2.49 Å and 4 Ga at 2.55 Å [cuboctahedron]", "Ni4": "8 Ni (2 at 2.49, 4 at 2.55 and 2 at 2.61 Å), 2 Ga at 2.49 Å and 2 Hf at 2.61 Å [cuboctahedron]", "Ga": "12 Ni (8 at 2.49 and 4 at 2.55 Å) [cuboctahedron]"}, "shortest_distances_of_other_pairs_Å": {"Ga–Ga": 3.42, "Hf–Ga": 3.61, "Hf–Hf": 3.61}, "lowest_mixture_of_other_formulas": [{"formula": "Ni3Ga", "space_group": "Pm-3m", "share_of_atoms": 0.667, "formation_energy_eV_per_atom": -0.278, "structure_is_from": "the Materials Project"}, {"formula": "HfNi3", "space_group": "R-3m", "share_of_atoms": 0.333, "formation_energy_eV_per_atom": -0.498, "structure_is_from": "the Materials Project"}], "energy_above_that_mixture_meV_per_atom": 4}, "notes_on_the_results": {"notes": ["The relaxed crystal is itself among the listed phases, one from Alexandria.", "The magnetic order is undecided, since the lowest states are too close to rank with confidence."]}, "run_times": {"relaxation_and_ground_state": ["The learned potential PET-OMat, first guess at the structure, which DFT may not use (12 atoms): 8 s on 4 vCPUs (AMD EPYC).", "r²SCAN single point, 9 runs (12 atoms): from 14 s (324 k-points, light settings) to 29 s (324 k-points, spin-polarised, light settings) on 4 vCPUs (AMD EPYC), summing to 3.3 min.", "r²SCAN single point, 8 runs (spin-polarised): from 12 s (12 atoms, 600 k-points) to 69 s (24 atoms, 392 k-points) on 16 vCPUs (AMD EPYC), summing to 3.3 min.", "r²SCAN relaxation (12 atoms, 256 k-points, spin-polarised, 7 steps): 11 s on 16 vCPUs (AMD EPYC).", "r²SCAN single point, 8 runs (24 atoms, spin-polarised, light settings): from 2.0 min (192 k-points) to 6.2 min (200 k-points) on 16 vCPUs, summing to 30 min.", "r²SCAN single point with band energies (12 atoms, 784 k-points, bands at 164 k-points, spin-polarised): 29 s on 16 vCPUs (AMD EPYC).", "r²SCAN single point with density of states (12 atoms, 128 k-points, 1,024-point k-mesh for the density of states, spin-polarised): 16 s on 16 vCPUs (AMD EPYC).", "r²SCAN+SOC single point with density of states (12 atoms, 128 k-points, 1,024-point k-mesh for the density of states): 51 s on 16 vCPUs (AMD EPYC).", "Together these used 9.6 vCPU-hours."]}}